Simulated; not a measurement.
{"property": "how strain changes a hop's barrier", "host": "zinc-blende CdTe", "formula": "CdTe", "defect": "Cu on a site of Cd paired with a vacancy of Cd", "symbol": "Cu_Cd–v_Cd", "method": "Plane-wave PAW DFT, in a supercell of 256 sites with one k-point away from Γ, Gaussian smearing of 0.01 eV and no symmetry, at 0 K and without vibrations, dispersion or spin–orbit coupling. The starts are the lowest form and the highest saddle of the lowest path for long-range travel that a search with elastic bands had found in r²SCAN, without strain and with an older build. That path keeps the vacancy within 6.5 Å of the guest. r²SCAN relaxed the atoms to 0.005 eV/Å without strain, and to 0.01 at each strain of the series. The saddle, to twice those forces, came from a minimum-mode search that tested its curvature and order once but not its ends, and was mostly followed by relaxations across that mode and our own Newton steps along it. HSE06 and PBEsol each moved the atoms again, without strain. Each method has its own lattice and elastic constants, and its cutoff's middle is 450 eV in r²SCAN, 390 eV in HSE06 and 390 eV in PBEsol. Each relaxed cell was searched for lower electronic states. A strained one starts from the unstrained structure and magnetic order, so another form may come lower under strain. Dipoles come from the stress less the perfect supercell's, averaged over the defect's own symmetry. Charged formation energies have Kumagai and Oba's correction, with r²SCAN's static permittivity and its slope in the strain. Their dipoles take the band edge's own slope, in place of the program's estimated offset. A barrier is a plain difference of energies.", "known_error": "This kind missed its check against measurements. The main methods missed five measured migration volumes, all small, by 93% of their mean size on average. Only one was in a host with a gap, germanium, where r²SCAN has the right sign but over twice the size. No saddle's anisotropy was checked. A migration volume can depend on the supercell's size, mostly in oxides and Ge. In r²SCAN a larger supercell changed 13 of 77 migration volumes by over 10% and 0.5 Å³, with a median of 19% among those. Ten of them were among the 32 in oxides, and two among the five in Ge.", "definitions": "Strain and stress are positive in tension. The conventional cell's a lies along x and its b in the plane of x and y, and tensors are listed as xx, yy, zz, yz, xz and xy. The elastic dipole is minus the formation energy's slope in the strain, with the atoms' chemical potentials fixed. The relaxation volume is that energy's slope in the pressure, where 1 Å³ is 6.24 meV/GPa. It's the crystal's change of volume at a fixed number of sites. An atom's listed neighbours are only its nearest, and may leave out bonds that are over about a tenth longer. So these volumes and the series leave out the new site that a vacancy's atom may take elsewhere, which its formation volume and enthalpy would include. A charged defect's values depend on where its electrons go, and have the Fermi level tied to the valence band's top unless they name the conduction band. Where a strain splits either edge, dipoles and slopes take its mean. The barrier is the saddle's energy over the lowest form's, which needn't lie beside it, and leaves out the defect's formation. The migration dipole is the saddle's less the mean over the lowest form's orientations, and a positive migration volume means that pressure raises the barrier. Under biaxial strain the crystal is a film on the named plane with a free face, and under uniaxial stress a bar along the named direction with free sides, both by linear elasticity. Slopes are for the printed orientation under each equivalent plane or direction. The series takes at each sign the one that lowers the energy most, as if the defect could turn, and does so for the form and the saddle separately, so it gives the easiest copy of this hop, which needn't be enough for long-range travel. The barrier's slopes hold only while a strain splits the lowest form's orientations by less than kT.", "notes": ["The guest and the vacancy have formal charges of one sign, so the pair may not stay together.", "Another saddle on the path lay within 0.15 eV of this one, and could become the highest under strain.", "This charge needn't be the stable one at a given Fermi level."], "host_crystal": {"space_group": "F-43m", "a_b_c_Å": {"r²SCAN": [6.557, 6.557, 6.557], "HSE06": [6.564, 6.564, 6.564], "PBEsol": [6.489, 6.489, 6.489]}, "volume_per_atom_Å3": {"r²SCAN": 35.25, "HSE06": 35.35, "PBEsol": 34.16}, "bulk_modulus_GPa": {"r²SCAN": 40, "HSE06": 40, "PBEsol": 41}, "elastic_constants_in_r²SCAN_GPa": {"C11": 52, "C12": 35, "C44": 20}, "band_gap_eV": {"r²SCAN": 1.17, "HSE06": 1.5, "PBEsol": 0.65}, "gap_under_pressure_meV_per_GPa": {"r²SCAN": 79.7, "HSE06": 86.0, "PBEsol": 70.5}}, "lowest_form": {"charge": -3, "net_spin_μB": 0, "structure_in_r²SCAN": {"point_group_within_0.04_Å": "m", "in_words": "One Cu has 4 Te at 2.56 to 2.64 Å, and lies on a site of Cd, which in the perfect crystal has 4 neighbours at a mean 2.84 Å. A site of Cd, which in the perfect crystal has 4 neighbours at a mean 2.84 Å, is empty, with 4 Te at 2.54 to 2.66 Å from its middle. The host's other largest moves are Te by 0.30 Å and Te by 0.30 Å.", "nearest_atoms_Å": ["Cu -1.60 -1.60 -0.04", "Te 3.06 3.06 -1.43", "Te 3.07 0.12 1.51", "Te 0.12 3.07 1.51", "Te -0.03 -0.03 -1.29", "Te -3.16 -3.16 -1.46", "Te -0.17 -3.15 1.54", "Te -3.15 -0.17 1.54"]}, "Bader_charges_and_volumes_in_r²SCAN": "Cu +0.24 e and 17.9 Å³; the perfect host's Cd +0.62 e and 24.9 Å³; the perfect host's Te -0.62 e and 45.6 Å³", "elastic_dipole_eV": {"r²SCAN": [-12.5, -12.5, -12.6, 0.1, 0.1, -0.1], "HSE06": [-11.2, -11.2, -11.3, 0.1, 0.1, 0.0], "PBEsol": [-14.8, -14.8, -14.9, 0.1, 0.1, -0.1]}, "relaxation_volume_Å3": {"r²SCAN": -49.8, "HSE06": -45.4, "PBEsol": -57.3}, "relaxation_volume_with_the_Fermi_level_at_the_conduction_band_Å3": {"r²SCAN": -88.1, "HSE06": -86.7, "PBEsol": -91.2}}, "saddle": {"charge": -3, "net_spin_μB": 0, "structure_in_r²SCAN": {"point_group_within_0.04_Å": "m", "in_words": "One Cu lies between the sites, with 3 Te at 2.50 to 2.62 Å and 1 Cd at 2.89 Å. A site of Cd, which in the perfect crystal has 4 neighbours at a mean 2.84 Å, is empty, with 3 Te at 2.51 to 2.63 Å and 1 Te at 2.81 Å from its middle. A second has the same distances. The host's other largest moves are Te by 0.33 Å and Te by 0.33 Å.", "nearest_atoms_Å": ["Cu 0.50 -0.50 0.47", "Te -0.23 0.23 -1.82", "Te -3.32 -2.84 -1.70", "Te 2.84 3.32 -1.70", "Te -3.33 0.10 1.25", "Te -0.10 3.33 1.25", "Te -0.31 -2.86 1.27", "Te 2.86 0.31 1.27", "Cd 1.44 -1.44 3.03"]}, "Bader_charges_and_volumes_in_r²SCAN": "Cu +0.29 e and 18.5 Å³", "elastic_dipole_eV": {"r²SCAN": [-11.6, -11.6, -10.4, 0.6, -0.6, -1.3], "HSE06": [-10.1, -10.1, -8.6, 0.5, -0.5, -1.4], "PBEsol": [-14.9, -14.9, -13.6, 0.4, -0.4, -1.3]}, "relaxation_volume_Å3": {"r²SCAN": -44.5, "HSE06": -38.7, "PBEsol": -55.9}, "relaxation_volume_with_the_Fermi_level_at_the_conduction_band_Å3": {"r²SCAN": -82.8, "HSE06": -80.1, "PBEsol": -89.8}}, "hop": {"largest_moves_between_its_ends": "Cu by (3.2, 3.2, 0.0) Å", "barrier_eV": {"r²SCAN": 1.01, "HSE06": 0.99, "PBEsol": 1.07}, "migration_dipole_eV": {"r²SCAN": [1.0, 1.0, 2.1, 0.6, -0.6, -1.3], "HSE06": [1.1, 1.1, 2.6, 0.5, -0.5, -1.4], "PBEsol": [-0.1, -0.1, 1.2, 0.4, -0.4, -1.3]}, "migration_volume_Å3": {"r²SCAN": 5.3, "HSE06": 6.6, "PBEsol": 1.4}, "slopes_of_the_barrier": {"meV_per_%_of_biaxial_strain": {"(0 0 1)": {"r²SCAN": 9, "HSE06": 11, "PBEsol": 18}, "(0 1 0), (1 0 0)": {"r²SCAN": -18, "HSE06": -23, "PBEsol": -12}}, "meV_per_%_of_strain_under_uniaxial_stress": {"[1 1 0]": {"r²SCAN": 18, "HSE06": 20, "PBEsol": 22}, "[1 -1 0]": {"r²SCAN": -9, "HSE06": -9, "PBEsol": -4}, "[1 0 -1], [0 1 1]": {"r²SCAN": -15, "HSE06": -16, "PBEsol": -11}, "[0 1 -1], [1 0 1]": {"r²SCAN": -3, "HSE06": -7, "PBEsol": -2}}}, "classical_rates_with_an_assumed_prefactor_of_1e13_per_s": {"at_400_°C": {"log10_of_hops_per_s": {"r²SCAN": 5.4, "HSE06": 5.6, "PBEsol": 5.0}, "factor_at_1_GPa_of_pressure": {"r²SCAN": 0.56, "HSE06": 0.49, "PBEsol": 0.86}, "range_of_the_methods_in_decades": 0.6}}}, "agreement_of_the_methods": "Each of the defect's volumes and slopes has 3 methods. Of the 10 that aren't close to zero, they agree on every sign, and their range is a median 33% of the largest size.", "series_in_r²SCAN": {"hydrostatic_pressure": {"volume_change_%": [-1.5, 0.0, 1.5], "pressure_GPa": [0.63, 0.0, -0.58], "lowest_form": {"mean_distance_from_Cu_to_its_4_nearest_Te_Å": [2.601, 2.615, 2.629], "mean_distance_from_an_empty_site_of_Cd_to_its_neighbours_Å": [2.524, 2.575, 2.632]}, "saddle": {"mean_distance_from_Cu_to_its_3_nearest_Te_Å": [2.575, 2.581, 2.589], "mean_distance_from_an_empty_site_of_Cd_to_its_neighbours_Å": [2.582, 2.625, 2.67]}, "barrier_eV": [1.028, 1.011, 0.987]}, "biaxial_strain_on_(0 0 1)_unless_another_is_named": {"strain_%": [-2.0, -1.0, 0.0, 1.0, 2.0], "stress_GPa": [-0.84, -0.41, 0.0, 0.38, 0.74], "volume_change_per_unit_strain": 0.65, "lowest_form": {"plane": ["(0 1 0)", "(0 1 0)", null, "(0 0 1)", "(0 0 1)"], "mean_distance_from_Cu_to_its_4_nearest_Te_Å": [2.603, 2.609, 2.615, 2.62, 2.625], "mean_distance_from_an_empty_site_of_Cd_to_its_neighbours_Å": [2.538, 2.556, 2.575, 2.602, 2.631]}, "saddle": {"plane": ["(0 0 1)", "(0 0 1)", null, "(0 1 0)", "(0 1 0)"], "mean_distance_from_Cu_to_its_3_nearest_Te_Å": [2.582, 2.581, 2.581, 2.587, 2.596], "mean_distance_from_an_empty_site_of_Cd_to_its_neighbours_Å": [2.589, 2.607, 2.625, 2.645, 2.669]}, "barrier_eV": [0.98, 0.999, 1.011, 0.991, 0.963]}, "uniaxial_stress_along_[1 1 0]_unless_another_is_named": {"strain_%": [-1.0, 0.0, 1.0], "stress_GPa": [-0.4, 0.0, 0.39], "volume_change_per_unit_strain": 0.33, "lowest_form": {"direction": ["[1 0 -1]", null, "[1 -1 0]"], "mean_distance_from_Cu_to_its_4_nearest_Te_Å": [2.612, 2.615, 2.619], "mean_distance_from_an_empty_site_of_Cd_to_its_neighbours_Å": [2.565, 2.575, 2.589]}, "saddle": {"direction": ["[1 1 0]", null, "[1 0 -1]"], "mean_distance_from_Cu_to_its_3_nearest_Te_Å": [2.58, 2.581, 2.582], "mean_distance_from_an_empty_site_of_Cd_to_its_neighbours_Å": [2.616, 2.625, 2.638]}, "barrier_eV": [0.993, 1.011, 0.995]}}, "run_times": ["r²SCAN relaxation and search for lower states of the perfect supercell, in the DFT code (256 atoms): 874 s on 32 vCPUs (Intel Xeon).", "r²SCAN relaxation and search for lower states, in the DFT code (255 atoms): 1,169 s on 32 vCPUs (AMD EPYC 9755).", "r²SCAN relaxations and searches for lower states under strain of the perfect supercell, in the DFT code, 6 runs (256 atoms): 649 to 2,309 s each on 32 vCPUs (AMD EPYC, AMD EPYC 9755).", "r²SCAN relaxations and searches for lower states under strain, in the DFT code (255 atoms): 8,203 s on 32 vCPUs (AMD EPYC 9755).", "r²SCAN saddle search and search for lower states, in the DFT code (255 atoms): 3,452 s on 32 vCPUs (AMD EPYC 9755).", "r²SCAN saddle searches and searches for lower states under strain, in the DFT code (255 atoms): 8,902 s on 32 vCPUs (Intel Xeon 6975P-C).", "HSE06 relaxation and search for lower states of the perfect supercell, in the DFT code (256 atoms): 171 s on one H100.", "HSE06 relaxation and search for lower states, in the DFT code (255 atoms): 186 s on one H100.", "HSE06 saddle search and search for lower states, in the DFT code (255 atoms): 192 s on one H100.", "PBEsol relaxation and search for lower states of the perfect supercell, in the DFT code (256 atoms): 576 s on 32 vCPUs (AMD EPYC 9755).", "PBEsol relaxation and search for lower states, in the DFT code (255 atoms): 692 s on 32 vCPUs (Intel Xeon 6975P-C).", "PBEsol saddle search and search for lower states, in the DFT code (255 atoms): 592 s on 32 vCPUs (AMD EPYC 9755)."]}